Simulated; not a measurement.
{"formula": "CuRhO2", "space_group": "P6_3/mmc", "property": "lattice thermal conductivity", "of": {"temperature_K": 300}, "method": {"name": "the phonons' Boltzmann equation with three-phonon, four-phonon and isotope scattering, and wave-like tunnelling between branches, on forces from r²SCAN", "program": "The DFT code, phono3py 4.13 and FourPhonon 1.3, with our own scripts for the force constants", "known_error": "In our test of r²SCAN near 300 K on 44 crystals that are bonded in three dimensions, it lay typically 13% above single crystals' measured values and 50% above polycrystals', and one in ten was off by a factor of 2."}, "notes": ["The conductivity is a mean over directions, for the perfect lattice as it is at 0 K, whether or not that survives to this temperature.", "The force constants were fitted to the forces in 78 randomly displaced supercells, with Born charges found by perturbation theory with r²SCAN.", "The strongest bonds set the cubic forces' share, which says little of a loosely held atom.", "The carriers' medians are weighted by the heat that each mode carries, and that of the free path needn't be the product of the other two. These medians follow whichever modes still carry the heat, so more scattering can raise them.", "Branches are counted from the lowest at each wavevector.", "The phonons' mesh has 1,445 wavevectors, and a listed mode's share of the heat is that of all its equivalent wavevectors together. The modes nearest Γ also stand for the longer waves that the mesh misses, so their shares, and those of the lowest frequencies, depend on the mesh.", "The grains' walls are taken to scatter every phonon. The values by axis within one grain include tunnelling.", "The crystal is taken as perfectly ordered, and any mixing of its elements on one kind of site, as in a solid solution, would usually lower the conductivity, and greatly if their masses differ widely.", "Wavevectors q are in the reciprocal axes of the conventional cell.", "The remaining notes are on the crystal's structure and ground state.", "r²SCAN puts Cu's and Ag's filled d levels too high, so such a compound's gap is typically 0.8 to 1.5 eV too narrow, and can close."], "caution": "Some of these results are doubtful; see the notes after them.", "values": {"conductivity_W_per_m_K": 87, "conductivity_by_axis_W_per_m_K": {"a": 85, "b": 85, "c": 91}, "isotopically_pure_conductivity_W_per_m_K": 91, "conductivity_in_100_nm_grains_W_per_m_K": 35, "conductivity_by_axis_within_one_100_nm_grain_W_per_m_K": {"a": 34, "b": 34, "c": 36}, "frequency_below_which_heat_is_carried_in_100_nm_grains_cm-1": {"50%": 158, "90%": 258}, "percent_of_heat_by_the_lowest_three_branches_in_100_nm_grains": 20, "lattice_thermal_diffusivity_mm2_per_s": 33, "isochoric_heat_capacity_MJ_per_m3_K": 2.65, "heat_carriers": {"median_free_path_nm": 130, "median_speed_km_per_s": 3.4, "median_lifetime_ps": 39, "percent_of_heat_capacity_that_carries_half_the_heat": 3.3}, "frequency_below_which_heat_is_carried_cm-1": {"50%": 91, "90%": 218}, "percent_of_heat_by_frequency_cm-1": {"0 to 50": 25, "50 to 100": 28, "100 to 150": 15, "150 to 200": 19, "200 to 250": 8, "250 to 300": 3, "over 300": 3}, "percent_of_heat_by_branch": {"1": 14, "2": 16, "3": 9, "4": 10, "5": 18, "6": 8, "7 to 24": 25}, "modes_that_carry_the_most_heat": [{"branch": 4, "at": "q = (1/17, 0, 1/5)", "equivalent_wavevectors": 12, "frequency_cm-1": 57, "speed_km_per_s": 6.3, "lifetime_ps": 140, "percent_of_heat": 3.8}, {"branch": 3, "at": "q = (1/17, 0, 0)", "equivalent_wavevectors": 6, "frequency_cm-1": 41, "speed_km_per_s": 5.4, "lifetime_ps": 260, "percent_of_heat": 3.1}, {"branch": 2, "at": "q = (1/17, 0, 1/5)", "equivalent_wavevectors": 12, "frequency_cm-1": 32, "speed_km_per_s": 3.4, "lifetime_ps": 360, "percent_of_heat": 2.8}, {"branch": 1, "at": "q = (1/17, 0, 1/5)", "equivalent_wavevectors": 12, "frequency_cm-1": 25, "speed_km_per_s": 2.9, "lifetime_ps": 440, "percent_of_heat": 2.4}, {"branch": 2, "at": "q = (1/17, 0, 0)", "equivalent_wavevectors": 6, "frequency_cm-1": 22, "speed_km_per_s": 3.0, "lifetime_ps": 610, "percent_of_heat": 2.2}, {"branch": 1, "at": "q = (1/17, 0, 0)", "equivalent_wavevectors": 6, "frequency_cm-1": 16, "speed_km_per_s": 2.3, "lifetime_ps": 870, "percent_of_heat": 1.9}, {"branch": 5, "at": "q = (0, 0, 1/5)", "equivalent_wavevectors": 2, "frequency_cm-1": 46, "speed_km_per_s": 7.7, "lifetime_ps": 250, "percent_of_heat": 1.7}, {"branch": 2, "at": "q = (1/17, 1/17, 1/5)", "equivalent_wavevectors": 12, "frequency_cm-1": 43, "speed_km_per_s": 3.7, "lifetime_ps": 190, "percent_of_heat": 1.4}], "heat_capacity_weighted_anharmonic_linewidth_percent_of_frequency": 0.36, "cubic_forces_at_classical_thermal_displacements_percent_of_harmonic": 15, "four_phonon_percent_of_heat_carrying_phonons_scattering": 14, "tunnelling_percent_of_conductivity": 0}, "structure": {"cell": {"a": 3.085, "c": 11.351}, "sites": [["Cu", "2c", "1/3", "2/3", 0.25], ["Rh", "2a", 0, 0, 0], ["O", "4f", "1/3", "2/3", 0.0892]], "relaxed_in": "r²SCAN", "starting_structure": "a calculated one from the Open Quantum Materials Database"}, "ground_state": {"method": "r²SCAN", "program": "dft", "energy_above_hull_meV_per_atom": 0, "magnetic_order": "none"}, "notes_on_the_results": {"notes": ["The conductivity would be 20% higher without four-phonon scattering, and 2% lower in the relaxation-time approximation.", "Our own correction for the longest sound waves, which phono3py's mesh samples poorly, gives 8% of the conductivity.", "By the fitted force constants, the lowest optical mode at Γ is 46 cm⁻¹, moving the atoms mostly perpendicular to c, with 78% of its kinetic energy on Rh and 22% on O; and the lowest mode of the waves that double the cell, at A, is 30 cm⁻¹, moving the atoms mostly perpendicular to c, with 62% of its kinetic energy on Rh, 20% on Cu and 18% on O. Under 40 cm⁻¹ the fit can be off by tens of cm⁻¹, and can hide a weak instability. A mode can be low because its atoms are heavy, so these shares needn't show which atom is held most loosely.", "A separate calculation of its harmonic spectrum, by frozen waves, found no imaginary mode at its own wavevectors."]}, "run_times": {"this_property": ["Drawing of randomly displaced supercells: 1 s on 4 vCPUs (AMD EPYC).", "r²SCAN single point, 60 runs: from 11 s (24 atoms, 18 k-points) to 45 s (32 atoms, 24 k-points) on 4 vCPUs (AMD EPYC), summing to 24 min.", "r²SCAN single point, 22 runs: from 9 s (24 atoms, 50 k-points) to 21 s (40 atoms, 24 k-points) on 16 vCPUs (AMD EPYC), summing to 4.9 min.", "r²SCAN DFPT permittivity and Born charges with their ground state (8 atoms, 300 k-points, further k-points of its own for the field's response): 11 s on 16 vCPUs (AMD EPYC).", "phono3py and FourPhonon, phonon Boltzmann transport with three-phonon scattering and randomly sampled four-phonon processes, after a fit of force constants to given forces (8 atoms, 1,445 three-phonon q-points): 2.5 min on 16 vCPUs (Intel Xeon).", "Together these used 3.6 vCPU-hours."]}}